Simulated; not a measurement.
{"formula": "SrLa2IrO6", "space_group": "P2_1/c", "property": "electric field gradients and quadrupole couplings", "method": {"name": "r²SCAN", "program": "dft", "known_error": "These runs use the DFT code's usual PAW data, as the ground state did."}, "notes": ["The gradients are for atoms at rest. Vzz is the tensor's principal value of largest size. A coupling is the size of eQVzz/h, for the isotope's tabulated quadrupole moment Q (Stone, IAEA, INDC(NDS)-0833, 2021). A site's number counts its element's sites in the structure's order.", "Spin–orbit coupling is left out, which can move the gradients at and beside Ir. In our tests it moved some heavy elements' by next to nothing, and Bi's in Bi₂Se₃ by over half.", "The gradients are those of the magnetic state, whose order, uneven filling of the orbitals or slight distortion can give a site a gradient or an asymmetry that the structure's symmetry forbids. Where it makes a site's atoms differ, the largest is given. An NQR line leaves out the hyperfine field of that order, which would split it.", "The gradient at Ir depends on how its open d shell is filled, which spin–orbit coupling, left out here, can change. In our tests on four salts of Fe with nearly degenerate d orbitals, the splittings were mostly 1.6 to 3 times too large.", "The remaining notes are on the crystal's structure and ground state.", "The magnetic orders were compared without spin–orbit coupling, which is strong on Ir, and can change which is lowest.", "r²SCAN can choose the wrong magnetic order, or give one to a crystal that really has none."], "caution": "The crystal's structure or ground state is in some doubt; see the notes after the results.", "structure": {"cell": {"a": 5.729, "b": 6.09, "c": 10.166, "beta": 124.54}, "sites": [["La", "4e", 0.2287, 0.0588, 0.7445], ["Sr", "2a", 0, 0, 0], ["Ir", "2d", 0.5, 0, 0.5], ["O", "4e", 0.1578, 0.1684, 0.4495], ["O", "4e", 0.2657, 0.7224, 0.4259], ["O", "4e", 0.4006, 0.0655, 0.2737]], "relaxed_in": "r²SCAN", "starting_structure": "a guess, made by putting other elements into a known structure and scaling its cell"}, "values": {"sites": {"La": {"Vzz_1e21_V_per_m2": -16.6, "asymmetry": 0.55, "isotope": "139La", "quadrupole_coupling_size_MHz": 82.7, "highest_NQR_line_MHz": 17.2}, "Sr": {"Vzz_1e21_V_per_m2": -4.15, "asymmetry": 0.16, "isotope": "87Sr", "quadrupole_coupling_size_MHz": 30.6, "highest_NQR_line_MHz": 5.09}, "Ir": {"Vzz_1e21_V_per_m2": -32.1, "asymmetry": 0.28, "Vzz_axis": "at 71° to its shortest bond (to O)", "isotope": "191Ir", "quadrupole_coupling_size_MHz": 634, "highest_NQR_line_MHz": 321}, "O1": {"Vzz_1e21_V_per_m2": 6.71, "asymmetry": 0.32, "isotope": "17O", "quadrupole_coupling_size_MHz": 4.15, "highest_NQR_line_MHz": 1.22}, "O2": {"Vzz_1e21_V_per_m2": 7.23, "asymmetry": 0.73, "isotope": "17O", "quadrupole_coupling_size_MHz": 4.48, "highest_NQR_line_MHz": 1.24}, "O3": {"Vzz_1e21_V_per_m2": 8.39, "asymmetry": 0.09, "isotope": "17O", "quadrupole_coupling_size_MHz": 5.19, "highest_NQR_line_MHz": 1.56}}}, "ground_state": {"method": "r²SCAN", "program": "dft", "energy_above_hull_meV_per_atom": 75, "magnetic_order": "antiferromagnetic"}, "notes_on_the_results": {"notes": ["By Löwdin's projections in the DFT code, Ir's d orbitals hold 7.00 electrons, and dxy + dx²−y² − (dxz + dyz)/2 − dz² is −0.55, with z along the axis of Vzz. These counts move charge from anions to cations, so they compare only between sites with like neighbours, and to about 0.03 electron. A positive imbalance makes Vzz more positive, but uneven p orbitals, which aren't counted, often outweigh it.", "The gradient at Ir is less sure than the known error says.", "The remaining notes are on the crystal's structure and ground state.", "Without a U, the gap in r²SCAN of a compound with moments on an open d shell can be several times too narrow.", "We don't give the band gap with spin–orbit coupling, which is in doubt."]}, "run_times": {"this_property": ["r²SCAN single point with electric field gradients (40 atoms, 72 k-points, spin-polarised): 84 s on 16 vCPUs (Intel Xeon).", "r²SCAN single point (40 atoms, 72 k-points, spin-polarised): 2.3 min on 16 vCPUs (AMD EPYC).", "Together these used 60 vCPU-minutes."]}}